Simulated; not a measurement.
{"material": "Pt₃Sn(111) on Ta₂O₅(100) (B-type pentoxide structure)", "family": "metal films on oxides and halides", "design": {"metal": "Pt3Sn(111)", "substrate": "Ta2O5(100)"}, "interface": "Pt₃Sn(111) on Ta₂O₅(100) (B-type pentoxide structure)", "metal_structure": "L1₂", "model": "A clean film on a clean face, at 0 K. It is strained to a common cell with at least six of its atoms to a layer, and never to a smaller one or a multiple of that, even where the two lattices match, so it usually meets the face at many different sites. The work of adhesion is the work to part them, or twice the metal's surface energy if that is less. The contact angle follows from it by the Young–Dupré equation.", "method": "r²SCAN+rVV10 with PAW at 450 eV, in the DFT code. The learned potential PET-MAD searched for the face's reconstruction and the film's placing, and DFT relaxed the lowest that it found, with the ceramic's lower half held and the film's outer layers rigid. There is no dipole correction. Each material's crystal and surface energy, and an insulator's band edges, were calculated once beforehand, and aren't among this design's timed runs.", "check_against_measurements": {"summary": "The work of adhesion was compared with published wetting, mostly read at second hand (Harding 1970, Ogino 1973, Li 1992, Gladkikh 2015, and others). Nearly all is of liquid drops, whose works were divided by 0.78, the median ratio of the liquids' measured tensions to the calculated surface energies. On 46 pairs, changes were 0.73 J/m² off, against 0.84 for predicting none, but changes of substrate alone were no better than predicting none, and Fe, Co and Ni on silica came out about 1 J/m² too low. So the least change is supported only for a change of metal. A single contact angle, fitted to all pairs, does better, at 0.60. Pairs that reacted in the laboratory were left out, though some are allowed here, such as Ti on MgO. The angle was not scored, and the height and the barrier are unchecked. Three pairs that were found later, on Y₂O₃ and BaTiO₃, were missed by 0.4 to 0.6 J/m², and leave those figures nearly as they are. Only 16 of the listed crystals were compared, so the rest are unchecked, as are films of Sb, Bi and compounds.", "properties": {"work of adhesion": {"bar": "missed, with an error in a change of 0.73 J/m² where at most 0.45 was allowed, and 73% of signs right where 80% were needed", "least_change_taken_as_resolved": "0.8 J/m²"}}, "failed": {"a work of adhesion's change between two substrates": "an error in a change of 0.68 J/m², against a bar of 0.45 and 0.60 for predicting no change"}}, "warnings": ["There is no Hubbard U, and no spin unless the metal is a magnet, so electrons that pass to the oxide's cations are poorly described.", "The film is perfectly ordered, and none of its elements is let gather at a face. Its contact angle is only formal."], "work_of_adhesion_J_per_m2": 1.0, "work_to_part_J_per_m2": 1.0, "work_to_part_before_sides_relax_J_per_m2": 1.51, "work_to_part_by_PET_MAD_J_per_m2": 0.4, "given_back_as_sides_relax_J_per_m2": {"film": 0.1, "ceramic": 0.41}, "contact_angle_degrees": 114, "metal_surface_energy_J_per_m2": 1.71, "ceramic_surface_energy_mean_of_both_faces_J_per_m2": 1.26, "first_layer_above_highest_ceramic_atom_angstrom": 2.15, "first_layer_to_nearest_ceramic_atom": {"Pt–O": {"least_angstrom": 2.19, "mean_angstrom": 2.95, "film_atoms": 6, "film_atoms_near_the_least": 2, "near_means_within_angstrom": 0.35}, "Pt–Ta": {"least_angstrom": 2.9, "mean_angstrom": 3.29, "film_atoms": 6, "film_atoms_near_the_least": 2, "near_means_within_angstrom": 0.35}, "Sn–O": {"least_angstrom": 2.2, "mean_angstrom": 2.21, "film_atoms": 2, "film_atoms_near_the_least": 2, "near_means_within_angstrom": 0.35}, "Sn–Ta": {"least_angstrom": 3.41, "mean_angstrom": 3.43, "film_atoms": 2, "film_atoms_near_the_least": 2, "near_means_within_angstrom": 0.35}}, "in_the_top_angstrom_of_a_cell_of_the_bare_face": "4 O and 2 Ta", "area_angstrom2": 53.4, "film_principal_strains": [-0.0132, -0.0279], "angle_as_laid_between_film_shortest_in_plane_bond_and_face_shortest_repeat_degrees": 29.6, "k_mesh": [5, 3, 1], "electron_barrier_with_HSE06_edges_eV": 1.09, "ceramic_HSE06_gap_on_its_mesh_eV": 4.79, "barrier_range_over_the_middle_atoms_eV": 0.4, "barrier_definition": "The bulk's HSE06 conduction edge, lined up on the electrostatic potential at the slab's middle atoms, less the slab's r²SCAN+rVV10 Fermi level. The range is the span of those atoms' line-ups. That span is between single sites of a thin, relaxed slab, and isn't the mean's error. In 173 test designs the innermost atoms alone moved the mean by at most about 0.25 eV.", "bulk_HSE06_and_r2SCAN_edges_seconds_on_16_CPUs": 100, "crystals": ["Ta₂O₅ is indexed in C2/c, with a = 12.782 Å, b = 4.846 Å, c = 5.512 Å, β = 104.2°, as DFT relaxed it. It started from the Crystallography Open Database's entry 1528678, of Nb2O5, which PET-MAD relaxed first.", "Pt₃Sn is indexed in Pm-3m, with a = 4.010 Å, as DFT relaxed it. It started from the Crystallography Open Database's entry 1523555, which PET-MAD relaxed first."], "structure_relaxed_by_PET_MAD": {"cell_angstrom": [[0.0, 5.512, 0.0], [-9.691, 0.0, 0.0], [0.0, 0.0, 31.673]], "elements": ["O", "O", "O", "O", "Ta", "Ta", "Ta", "Ta", "O", "O", "O", "O", "O", "O", "O", "O", "O", "O", "O", "O", "Ta", "Ta", "Ta", "Ta", "O", "O", "O", "O", "O", "O", "O", "O", "Ta", "Ta", "Ta", "Ta", "O", "O", "O", "O", "O", "O", "O", "O", "O", "O", "O", "O", "Ta", "Ta", "Ta", "Ta", "O", "O", "O", "O", "Pt", "Pt", "Pt", "Pt", "Pt", "Pt", "Sn", "Sn", "Pt", "Pt", "Pt", "Pt", "Pt", "Pt", "Sn", "Sn", "Pt", "Pt", "Pt", "Pt", "Pt", "Pt", "Sn", "Sn", "Pt", "Pt", "Pt", "Pt", "Pt", "Pt", "Sn", "Sn"], "positions_angstrom": [[-4.699, 0.429, 5.5], [-9.545, 0.429, 5.5], [-0.143, 3.185, 5.5], [-4.989, 3.185, 5.5], [-3.766, 4.433, 6.303], [-8.612, 4.433, 6.303], [-1.078, 1.677, 6.302], [-5.924, 1.677, 6.302], [-2.555, 2.927, 6.341], [-7.401, 2.927, 6.341], [-2.287, 0.17, 6.339], [-7.133, 0.17, 6.339], [-4.359, 4.53, 8.094], [-9.205, 4.53, 8.094], [-0.487, 1.773, 8.094], [-5.333, 1.773, 8.094], [-2.145, 3.645, 9.439], [-6.991, 3.645, 9.439], [-2.701, 0.889, 9.439], [-7.547, 0.889, 9.439], [-1.196, 2.117, 9.828], [-6.042, 2.117, 9.828], [-3.649, 4.873, 9.827], [-8.495, 4.873, 9.827], [-0.35, 0.32, 10.637], [-5.196, 0.32, 10.637], [-4.496, 3.076, 10.637], [-9.341, 3.076, 10.637], [-2.082, 2.005, 11.775], [-6.927, 2.004, 11.771], [-2.776, 4.751, 11.769], [-7.622, 4.754, 11.772], [-1.209, 0.185, 12.508], [-6.057, 0.19, 12.516], [-3.622, 2.952, 12.578], [-8.466, 2.95, 12.575], [-0.288, 4.177, 12.961], [-5.135, 4.181, 12.962], [-4.573, 1.43, 12.966], [-9.42, 1.426, 12.965], [-2.988, 3.302, 14.368], [-7.81, 3.301, 14.353], [-1.979, 0.532, 14.259], [-6.804, 0.571, 14.27], [-4.618, 5.087, 15.906], [-9.478, 5.046, 15.926], [-0.229, 2.25, 15.827], [-5.076, 2.286, 15.94], [-3.614, 3.481, 16.151], [-8.472, 3.433, 16.132], [-1.307, 0.679, 15.982], [-6.154, 0.705, 16.004], [-2.578, 1.886, 16.869], [-7.463, 1.875, 16.894], [-2.201, 4.666, 16.885], [-7.035, 4.65, 16.838], [-4.689, 8.776, 19.03], [-9.65, 6.153, 19.117], [-7.122, 7.353, 19.052], [-11.904, 4.592, 19.068], [-4.688, 6.03, 19.15], [-9.42, 8.927, 18.985], [-7.076, 4.648, 19.068], [-12.003, 7.41, 19.088], [-6.504, 6.071, 21.484], [-11.318, 8.786, 21.483], [-8.905, 4.687, 21.533], [-4.059, 7.431, 21.551], [-6.492, 8.812, 21.48], [-11.356, 6.017, 21.51], [-8.907, 7.45, 21.402], [-4.055, 4.644, 21.394], [-8.095, 8.814, 23.858], [-12.941, 6.058, 23.858], [-5.672, 4.679, 23.858], [-10.518, 7.436, 23.858], [-8.095, 6.058, 23.858], [-12.941, 8.814, 23.858], [-5.672, 7.436, 23.858], [-10.518, 4.68, 23.858], [-4.864, 8.814, 26.172], [-9.71, 6.057, 26.172], [-7.287, 7.436, 26.173], [-12.133, 4.679, 26.173], [-4.864, 6.057, 26.173], [-9.71, 8.814, 26.173], [-7.287, 4.679, 26.173], [-12.133, 7.436, 26.173]]}, "structure_relaxed_by_DFT": {"cell_angstrom": [[0.0, 5.512, 0.0], [-9.691, 0.0, 0.0], [0.0, 0.0, 31.673]], "elements": ["O", "O", "O", "O", "Ta", "Ta", "Ta", "Ta", "O", "O", "O", "O", "O", "O", "O", "O", "O", "O", "O", "O", "Ta", "Ta", "Ta", "Ta", "O", "O", "O", "O", "O", "O", "O", "O", "Ta", "Ta", "Ta", "Ta", "O", "O", "O", "O", "O", "O", "O", "O", "O", "O", "O", "O", "Ta", "Ta", "Ta", "Ta", "O", "O", "O", "O", "Pt", "Pt", "Pt", "Pt", "Pt", "Pt", "Sn", "Sn", "Pt", "Pt", "Pt", "Pt", "Pt", "Pt", "Sn", "Sn", "Pt", "Pt", "Pt", "Pt", "Pt", "Pt", "Sn", "Sn", "Pt", "Pt", "Pt", "Pt", "Pt", "Pt", "Sn", "Sn"], "positions_angstrom": [[-4.699, 0.429, 5.5], [-9.545, 0.429, 5.5], [-0.143, 3.185, 5.5], [-4.989, 3.185, 5.5], [-3.766, 4.433, 6.303], [-8.612, 4.433, 6.303], [-1.078, 1.677, 6.302], [-5.924, 1.677, 6.302], [-2.555, 2.927, 6.341], [-7.401, 2.927, 6.341], [-2.287, 0.17, 6.339], [-7.133, 0.17, 6.339], [-4.359, 4.53, 8.094], [-9.205, 4.53, 8.094], [-0.487, 1.773, 8.094], [-5.333, 1.773, 8.094], [-2.145, 3.645, 9.439], [-6.991, 3.645, 9.439], [-2.701, 0.889, 9.439], [-7.547, 0.889, 9.439], [-1.196, 2.117, 9.828], [-6.042, 2.117, 9.828], [-3.649, 4.873, 9.827], [-8.495, 4.873, 9.827], [-0.35, 0.32, 10.637], [-5.196, 0.32, 10.637], [-4.496, 3.076, 10.637], [-9.341, 3.076, 10.637], [-2.08, 2.014, 11.754], [-6.925, 2.015, 11.748], [-2.773, 4.757, 11.749], [-7.618, 4.758, 11.75], [-1.208, 0.208, 12.514], [-6.054, 0.211, 12.512], [-3.6, 2.976, 12.615], [-8.443, 2.974, 12.612], [-0.272, 4.199, 12.949], [-5.124, 4.201, 12.952], [-4.581, 1.449, 12.96], [-9.429, 1.448, 12.958], [-2.957, 3.293, 14.363], [-7.786, 3.278, 14.358], [-2.01, 0.523, 14.236], [-6.859, 0.57, 14.227], [-4.63, 5.059, 15.826], [-9.486, 5.001, 15.834], [-0.185, 2.205, 15.774], [-5.046, 2.255, 15.828], [-3.645, 3.482, 16.186], [-8.493, 3.41, 16.18], [-1.295, 0.657, 15.946], [-6.147, 0.702, 15.937], [-2.542, 1.9, 16.806], [-7.383, 1.887, 16.874], [-2.204, 4.68, 16.852], [-7.044, 4.674, 16.789], [-4.625, 8.818, 18.972], [-9.558, 6.157, 19.096], [-7.034, 7.416, 19.035], [-11.841, 4.625, 19.043], [-4.622, 6.05, 19.126], [-9.398, 8.912, 18.931], [-7.038, 4.69, 18.989], [-11.94, 7.425, 19.002], [-6.488, 6.085, 21.458], [-11.296, 8.792, 21.432], [-8.894, 4.692, 21.468], [-4.05, 7.466, 21.488], [-6.48, 8.832, 21.429], [-11.347, 6.028, 21.467], [-8.887, 7.454, 21.403], [-4.037, 4.675, 21.406], [-8.139, 8.822, 23.82], [-12.984, 6.066, 23.82], [-5.716, 4.688, 23.82], [-10.562, 7.444, 23.82], [-8.139, 6.066, 23.82], [-12.984, 8.822, 23.82], [-5.716, 7.444, 23.82], [-10.562, 4.688, 23.82], [-4.908, 8.822, 26.135], [-9.754, 6.066, 26.135], [-7.331, 7.444, 26.135], [-12.177, 4.688, 26.135], [-4.908, 6.066, 26.135], [-9.754, 8.822, 26.135], [-7.331, 4.688, 26.135], [-12.177, 7.444, 26.135]]}, "run_times": ["search of a film's placings with PET-MAD (88 atoms): 111 s on 16 vCPUs (Intel Xeon).", "r²SCAN+rVV10 relaxation of a slab, 5 runs (32 to 88 atoms): 28 to 222 s each on 16 vCPUs (AMD EPYC).", "r²SCAN+rVV10 levels of a slab (88 atoms): 89 s on 16 vCPUs (AMD EPYC)."]}